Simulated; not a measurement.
{"formula": "CaMn(SO4)2", "space_group": "C2/m", "property": "magnetocrystalline anisotropy and orbital moments", "method": {"name": "r²SCAN with spin–orbit coupling, in the projected form, by second variation", "program": "dft", "known_error": "On insulators with first-row d³ or high-spin d⁵ ions in our tests, it missed the measured anisotropy by up to 0.35 meV per magnetic atom. On eight of those in the DFT code, second variation missed by up to 0.13 meV, which was half of that crystal's measured value, and gave the wrong sign for one with a tiny anisotropy. r²SCAN has no unique form for spins that can tilt. On 60 random magnets with small cells, in the DFT code but with older PAW data and coarser k-meshes, the spin–orbit part in its multicollinear form, which we trust less, differed from the projected form's by a median of 21%, and had the other sign for 6. In the projected form, second variation came within 10% of self-consistent runs for 56 of the 58 of those that had both."}, "notes": ["In the calculated order, spins are opposed in half of the Mn–Mn pairs at 4.85 Å and in all at 5.31 Å. The real crystal's pattern can be another.", "Spin–orbit coupling is added to the collinear state by second variation. In r²SCAN the spin moments within atomic spheres are Mn ±4.22 μB. This calculation leaves out the U, so its moments and gap differ from the ground state's. Without spin–orbit coupling, and on a rough k-mesh, the gap is about 3.9 eV.", "The anisotropy is for 0 K, and includes the dipolar energy.", "The remaining notes are on the crystal's structure and ground state.", "In our tests on oxides of divalent Mn or Ni, the gap in r²SCAN with a U was mostly too narrow, by up to 1.8 eV.", "r²SCAN+U can choose the wrong magnetic order, or give one to a crystal that really has none."], "caution": "Some of these results are doubtful; see the notes after them.", "values": {"anisotropy_constant_MJ_per_m3": 0.024, "anisotropy_energy_meV_per_magnetic_atom": 0.023, "easy_axis": "[1 −0.71 0.48]", "hard_axis": "[0.34 1 −0.09]", "direction_is_clear_of_the_known_error": false}, "structure": {"cell": {"a": 8.132, "b": 5.306, "c": 7.2, "beta": 91.75}, "sites": [["Ca", "2a", 0, 0, 0], ["Mn", "2c", 0, 0, 0.5], ["S", "4i", 0.362, 0, 0.7372], ["O", "4i", 0.2527, 0, 0.5727], ["O", "4i", 0.2753, 0, 0.9131], ["O", "8j", 0.0311, 0.2706, 0.2666]], "relaxed_in": "r²SCAN+U (U = 1.7 eV on Mn)", "starting_structure": "a calculated one, made by putting other elements into a structure from the Materials Project or the Crystallography Open Database and relaxing it with the learned potential PET-OMat"}, "ground_state": {"method": "r²SCAN+U", "program": "dft", "energy_above_hull_meV_per_atom": 18, "magnetic_order": "antiferromagnetic"}, "notes_on_the_results": {"notes": ["The easiest direction comes out as [1 −0.71 0.48]. Spins along [−0.24 0.39 1] cost 0.0228 meV per magnetic atom more, and along [0.34 1 −0.09], the hardest, 0.0685. The barrier between the first two is K = 0.0236 MJ/m³. K is less than semilocal functionals usually miss by in an insulator, so which direction is easier isn't settled. The order has less symmetry than the crystal, and this is for the domain whose spins are reversed by the shortest step along [110] and kept by that along [1 −1 0].", "In meV per magnetic atom, the energy along [−0.24 0.39 1] less that along [1 −0.71 0.48] is made of +0.0070 from spin–orbit coupling in second variation and +0.0158 from the dipolar fields between the atoms (without a sample's shape). Half the change in each element's spin–orbit energy is Ca −0.0001, Mn +0.0064, S +0.0012, O +0.0000. That splits what two elements cause together equally between them, and would add up to the first part if second order were exact.", "Orbital moments projected on orthogonalised (Löwdin) atomic orbitals are all under 0.002 μB.", "The dipolar part is summed over the spin density of the run without spin–orbit coupling. It leaves out each atom's field on itself, taking an atom to be all the points that lie nearest to it. With touching spheres as the atoms, it would be +0.0111 meV per magnetic atom, in place of +0.0158.", "In its projected form, r²SCAN sees the spin density only along the direction that is being tested, so a tilt of the spins away from that direction has no exchange field.", "The finest k-mesh has 360 points, with a smearing of 0.05 eV. The directions are compared by their free energies at that smearing. The PAW data and the cutoff, of 594 eV, are the defaults of the DFT code."]}, "run_times": {"this_property": ["r²SCAN single point (24 atoms, 45 k-points, spin-polarised): 27 s on 4 vCPUs (Intel Xeon).", "NumPy and SciPy, dipolar sum over the spin density: 12 s on 4 vCPUs (Intel Xeon).", "r²SCAN single point with force-theorem magnetic anisotropy, continued from the converged state (24 atoms, 45 k-points, 360-point k-mesh for the non-self-consistent bands, spin-polarised): 6.9 min on 4 vCPUs (Intel Xeon).", "Together these used 30 vCPU-minutes."]}}